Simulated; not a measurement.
{"formula": "LaAlO3", "space_group": "Cmcm", "property": "effective masses", "method": {"name": "r²SCAN without spin–orbit coupling or phonons, as the bare bands' conductivity masses, averaged over each edge's carriers at 300 K", "program": "The DFT code and BoltzTraP2 26.3.1", "known_error": "We have no test on bands as narrow as its holes', whose masses depend strongly on the functional, and whose real carriers often hop as small polarons, while in our tests the electrons' masses of 12 semiconductors were 8% off HSE06's."}, "notes": ["A carrier's mass is the harmonic mean over directions.", "The distance to the next band is the least at one k-point, among the states within 0.1 eV of the edge.", "Values are capped at 50 mₑ. A heavier mass is only rough, and the interpolation's noise can make it far too light.", "The remaining notes are on the crystal's structure and ground state.", "The gap in r²SCAN is typically 20 to 30% too narrow, by our tests."], "structure": {"cell": {"a": 12.304, "b": 7.095, "c": 10.177}, "sites": [["La", "4a", 0, 0, 0], ["La", "8e", 0.3292, 0, 0], ["Al", "4c", 0, 0.406, 0.25], ["Al", "8g", 0.1289, 0.7944, 0.25], ["O", "4c", 0, 0.9042, 0.25], ["O", "8f", 0, 0.3118, 0.0911], ["O", "8g", 0.1191, 0.5458, 0.25], ["O", "16h", 0.1773, 0.1565, 0.5936]], "relaxed_in": "r²SCAN", "starting_structure": "a calculated one from the Alexandria database"}, "values": {"electron_mass_mₑ": 0.53, "electron_masses_by_direction_mₑ": {"along a": 0.5, "along b": 0.5, "along c": 0.6}, "electron_density_of_states_mass_mₑ": 0.52, "effective_density_of_conduction_states_at_300_K_per_cm3": 9.4e+18, "conduction_bottom_at": "Γ", "distance_to_the_next_conduction_band_eV": 0.55, "hole_mass_mₑ": 3.9, "hole_masses_by_direction_mₑ": {"along c": 2.0, "along b": 3.8, "along a": "over 50"}, "hole_density_of_states_mass_mₑ": 5.9, "effective_density_of_valence_states_at_300_K_per_cm3": 3.6e+20, "valence_top_at": "Γ", "distance_to_the_next_valence_band_eV": 0.04}, "ground_state": {"method": "r²SCAN", "program": "dft", "energy_above_hull_meV_per_atom": 50, "magnetic_order": "none"}, "notes_on_the_results": {"notes": ["Holes, whose edge lies at Γ: 2.04 mₑ along c, 3.77 along b and 63 along a, with a harmonic mean of 3.89. Their density-of-states mass, with all bands and valleys, is 5.91 mₑ. At the edge's own wavevector, the next band lies 0.20 eV lower. Among the states within 0.1 eV of the edge, that vertical distance falls to about 0.04 eV.", "The remaining notes are on the crystal's structure and ground state.", "The crystal lies 50 meV per atom above another structure of this formula, a measured one (COD 1521190) in space group R-3c."]}, "run_times": {"this_property": ["r²SCAN single point with band energies, 5 runs (30 atoms, 24 k-points): from 13 s (bands at 32 k-points) to 46 s (bands at 320 k-points) on 16 vCPUs (AMD EPYC), summing to 2.7 min.", "BoltzTraP2, band interpolation and Boltzmann transport (30 atoms, 12 bands, 284 irreducible k-points): 5 s on 4 vCPUs (Intel Xeon).", "Together these used 44 vCPU-minutes."]}}